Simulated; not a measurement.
{"formula": "CrGeVO6", "space_group": "P4_2nm", "property": "effective masses", "method": {"name": "r²SCAN+U without spin–orbit coupling or phonons, as the bare bands' conductivity masses, averaged over each edge's carriers at 300 K", "program": "The DFT code and BoltzTraP2 26.3.1"}, "notes": ["A carrier's mass is the harmonic mean over directions.", "The distance to the next band is the least at one k-point, among the states within 0.1 eV of the edge.", "The moments are held in their order, which a real crystal may have lost at 300 K. Another order, even of nearly the same energy, can halve or double a heavy mass.", "These masses can depend strongly on the U, and with the same U two codes differed by a quarter in one of our tests. Real carriers in such a crystal may hop as small polarons, which are left out.", "The remaining notes are on the crystal's structure and ground state.", "In our tests on oxides, the gap in r²SCAN with a U missed measured ones by 0.5 eV on average, and was about as often too wide as too narrow.", "r²SCAN+U can choose the wrong magnetic order, or give one to a crystal that really has none."], "caution": "Some of these results are doubtful; see the notes after them.", "structure": {"cell": {"a": 4.488, "c": 8.626}, "sites": [["Cr", "2a", 0, 0, 0], ["Ge", "2a", 0, 0, 0.3323], ["V", "2a", 0, 0, 0.672], ["O", "4c", 0.1883, 0.1883, 0.4992], ["O", "4c", 0.1975, 0.1975, 0.1714], ["O", "4c", 0.1994, 0.1994, 0.8222]], "relaxed_in": "r²SCAN+U (U = 1 eV on Cr and 1 eV on V)", "starting_structure": "a calculated one from the Alexandria database"}, "values": {"electron_mass_mₑ": 6.3, "electron_masses_by_direction_mₑ": {"in the ab plane": 5.7, "along c": 8.0}, "electron_density_of_states_mass_mₑ": 9.5, "effective_density_of_conduction_states_at_300_K_per_cm3": 7.3e+20, "distance_to_the_next_conduction_band_of_its_spin_eV": 0.0, "hole_mass_mₑ": 5.0, "hole_masses_by_direction_mₑ": {"in the ab plane": 3.8, "along c": 14}, "hole_density_of_states_mass_mₑ": 7.6, "effective_density_of_valence_states_at_300_K_per_cm3": 5.2e+20, "distance_to_the_next_valence_band_of_its_spin_eV": 0.0}, "ground_state": {"method": "r²SCAN+U", "program": "dft", "energy_above_hull_meV_per_atom": 58, "magnetic_order": "antiferromagnetic"}, "notes_on_the_results": {"notes": ["The gap of these bands, 0.96 eV, is well under HSE06's, 2.05, but HSE06 can overstate the gaps of such compounds, so either may be the nearer.", "The magnetic cell is twice as large as the crystal's primitive cell. That folds the bands, so the next band can be the same one, brought from another wavevector."], "on_the_method": {"known_error": "We have no test on magnets or on bands as narrow as its electrons' and holes', whose masses depend strongly on the functional and the U, and whose real carriers often hop as small polarons."}}, "run_times": {"this_property": ["r²SCAN+U single point with band energies, 5 runs (36 atoms, 147 k-points, spin-polarised): from 35 s (bands at 23 k-points) to 5.2 min (bands at 320 k-points) on 16 vCPUs (AMD EPYC), summing to 13 min.", "BoltzTraP2, band interpolation and Boltzmann transport (36 atoms, 26 bands, 138 irreducible k-points): 8 s on 4 vCPUs (AMD EPYC).", "Together these used 3.5 vCPU-hours."]}}